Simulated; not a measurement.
{"material": "Mo₂N on 3C-SiC(001)", "family": "contacts to silicon carbide", "design": {"semiconductor": "3C-SiC", "face": "(001)", "contact": "Mo2N"}, "name": "Mo₂N on 3C-SiC(001)", "semiconductor": "3C-SiC", "semiconductor_face": "(001)", "contact": "Mo2N", "contact_structure": "relaxed from COD 1541975", "contact_space_group": "I4_1/amd", "spin": "none, so any magnetic order is left out", "terminating_element": null, "segregated_element": null, "method": "Periodic cells of alternating semiconductor and contact, each with two interfaces and its own orientation of the contact, which takes the strain. The learned potential PET-MAD chose each cell's endings and arrangement. Our DFT code then relaxed all but the semiconductor's middle in r²SCAN (PAW, 480 eV). A barrier joins r²SCAN's Fermi level to the bulk's HSE06 band edges through the electrostatic potential in that middle, with spin–orbit coupling in the valence edge. It and the interface energy are means of the cell's two interfaces. The interface energy is against the bulk semiconductor and the strained contact, whose strain energy is the learned potential's, at the chemical potentials given, which are in the middle of any range that is left free, and against the pure element for any added atoms. That with no reservoir has each cell at the potentials that favour it least, of those that the two crystals allow. A relaxation has settled once its forces are under 0.12 eV/Å and the next step promises under 0.03 eV, or once they are under 0.35 eV/Å and two steps have gained under 0.03 eV.", "check_against_measurements": {"summary": "This method failed its comparison with measurements on such contacts. Against 8 published barriers of cleanly laid or reacted contacts on bare 6H-SiC, it was 0.39 eV off (root mean square), and 0.18 eV too high on average. Seven more, on oxygen-covered 3C-SiC, were 0.71 eV too low. Over all 15, the difference between two contacts was 0.51 eV off, which is worse than the 0.41 eV of predicting none, and had the right sign in only 12 of 23 pairs that differ by 0.2 eV or more. Most compounds, and interface energies, are unchecked. The calculated gaps are 0.11 to 0.14 eV under the measured ones in Hara's thesis (Kyoto University). So these values are this method's, and aren't known to be a real contact's.", "properties": {}}, "notes": ["with one cell, the barrier is that of the arrangement found, and another search could give a different one", "every interface is clean and at 0 K; the search lets the outer 3 to 4 Å of each crystal mix, which for a reactive metal can take up most or all of the contact, as that may be only 11 Å thick", "the search is short and can miss the lowest arrangement, and the barriers have no image lowering or band bending", "the k-mesh is shifted to leave out the zone's centre, so states at a band's very edge aren't sampled; a negative barrier means that the Fermi level lies in the band, and its size is rough", "VASP supplied the band edges' small steps from the k-mesh to the true extrema, and the spin–orbit shift"], "caution": "Some of these results are doubtful; see the notes after them.", "electron_barrier_eV": 0.69, "hole_barrier_eV": 1.53, "hse06_band_gap_eV": 2.22, "interface_energy_J_per_m2": 1.06, "interface_energy_with_no_reservoir_J_per_m2": 1.67, "values_are": "means over the cells", "cells_without_a_result": 0, "barrier_standard_error_eV": 0.27, "barrier_standard_error_is": "from the 0.27 eV by which such a contact's cells usually scatter", "chemical_potentials_against_the_elements_eV": {"Si": -0.36, "C": -0.36, "Mo": -0.24, "N": -0.48}, "cells": [{"contact_face": "(001)", "contact_strains_percent": [2.3, 2.3], "area_angstrom2": 37.9, "formula": "C36Mo28N17Si40", "electron_barrier_eV": 0.69, "hole_barrier_eV": 1.53, "interface_energy_J_per_m2": 1.06, "rough_electron_barriers_at_the_semiconductors_upper_and_lower_faces_from_the_field_in_its_middle_eV": [0.56, 0.83], "k_mesh": [4, 4, 1], "largest_force_eV_per_angstrom": 0.098, "relaxation_settled": true, "thickest_mixed_layer_angstrom": 0.0, "contact_atoms": 45, "contact_atoms_over_3.6_angstrom_from_the_semiconductors": 30, "structure_from_the_learned_potential": {"lattice_angstrom": [[6.157, 0.0, 0.0], [0.0, 6.157, 0.0], [-2.348, -0.046, 36.014]], "species": ["N", "N", "Mo", "Mo", "Mo", "Mo", "Mo", "Mo", "Mo", "N", "N", "Mo", "N", "Si", "Si", "Si", "Si", "C", "C", "C", "C", "Si", "Si", "Si", "Si", "C", "C", "C", "C", "Si", "Si", "Si", "Si", "C", "C", "C", "C", "Si", "Si", "Si", "Si", "C", "C", "C", "C", "Si", "Si", "Si", "Si", "C", "C", "C", "C", "Si", "Si", "Si", "Si", "C", "C", "C", "C", "Si", "Si", "Si", "Si", "C", "C", "C", "C", "Si", "Si", "Si", "Si", "C", "C", "C", "C", "Si", "Si", "Si", "Si", "C", "C", "C", "C", "Si", "Si", "Si", "Si", "N", "N", "Mo", "Mo", "N", "Mo", "N", "Mo", "Mo", "Mo", "N", "Mo", "N", "Mo", "Mo", "Mo", "N", "N", "Mo", "Mo", "Mo", "Mo", "N", "N", "Mo", "Mo", "Mo", "Mo", "N", "N", "Mo", "Mo"], "cartesian_positions_angstrom": [[0.025, 4.648, -14.676], [3.115, 1.573, -14.671], [1.598, 6.184, -14.682], [4.646, 3.125, -14.568], [1.561, 3.096, -14.388], [4.617, 6.159, -14.38], [0.058, 1.523, -12.785], [3.052, 4.667, -12.592], [6.098, 4.552, -12.595], [1.533, 6.166, -12.637], [4.603, 3.067, -12.521], [3.116, 1.586, -12.517], [0.012, 1.522, -10.895], [1.581, 4.574, -10.42], [4.56, 4.676, -10.414], [1.635, 1.565, -10.328], [4.546, 1.522, -10.321], [1.575, 6.122, -9.283], [4.58, 3.122, -9.282], [1.568, 3.1, -9.237], [4.586, 6.147, -9.23], [0.008, 6.149, -8.2], [6.149, 3.097, -8.2], [3.082, 3.105, -8.151], [3.072, 6.137, -8.15], [-0.0, 1.544, -7.109], [0.0, 4.622, -7.088], [3.077, 1.542, -7.081], [3.078, 4.621, -7.046], [1.535, 1.544, -6.0], [4.622, 1.54, -6.0], [4.625, 4.621, -5.985], [1.533, 4.619, -5.984], [1.535, 0.006, -4.899], [1.536, 3.078, -4.897], [4.621, 0.004, -4.898], [4.621, 3.077, -4.899], [3.079, 3.079, -3.81], [3.079, 0.0, -3.81], [6.157, 3.079, -3.81], [6.157, 0.0, -3.81], [3.079, 4.618, -2.721], [3.079, 1.539, -2.721], [6.157, 4.618, -2.721], [6.157, 1.539, -2.721], [4.618, 1.539, -1.633], [4.618, 4.618, -1.633], [1.539, 1.539, -1.633], [1.539, 4.618, -1.633], [4.618, 3.079, -0.544], [4.618, 0.0, -0.544], [1.539, 3.079, -0.544], [1.539, 0.0, -0.544], [0.0, 0.0, 0.544], [0.0, 3.079, 0.544], [3.079, 0.0, 0.544], [3.079, 3.079, 0.544], [0.0, 1.539, 1.633], [0.0, 4.618, 1.633], [3.079, 1.539, 1.633], [3.079, 4.618, 1.633], [1.539, 4.618, 2.721], [1.539, 1.539, 2.721], [4.618, 4.618, 2.721], [4.618, 1.539, 2.721], [1.539, 0.0, 3.81], [1.539, 3.079, 3.81], [4.618, 0.0, 3.81], [4.618, 3.079, 3.81], [3.089, 3.076, 4.908], [3.091, -0.002, 4.906], [6.147, 3.076, 4.892], [6.147, -0.002, 4.888], [6.137, 1.533, 5.976], [6.136, 4.619, 5.976], [3.101, 4.618, 6.006], [3.1, 1.534, 6.007], [1.52, 4.622, 7.033], [1.517, 1.527, 7.037], [4.644, 1.534, 7.124], [4.642, 4.617, 7.126], [1.528, 3.078, 8.062], [1.494, 6.149, 8.109], [4.657, 3.071, 8.265], [4.623, 0.002, 8.263], [3.006, 3.073, 9.166], [2.983, 6.148, 9.207], [0.134, 3.089, 9.337], [0.058, -0.001, 9.383], [2.857, 4.58, 10.055], [2.81, 1.565, 10.066], [0.878, 1.593, 11.358], [0.816, 4.603, 11.431], [5.303, 3.003, 11.615], [3.976, 4.592, 11.814], [2.222, -0.004, 11.958], [3.707, 1.518, 11.958], [2.338, 3.034, 13.511], [5.431, 0.009, 13.496], [0.698, 1.627, 13.576], [5.34, 3.152, 13.673], [3.756, 4.714, 13.789], [2.246, 0.073, 13.938], [0.692, 4.681, 15.552], [3.813, 1.611, 15.481], [2.21, 3.187, 15.61], [5.291, 0.119, 15.588], [0.763, 1.571, 15.73], [3.841, 4.633, 15.805], [2.267, 0.072, 17.427], [5.357, 3.123, 17.442], [3.896, 1.518, 17.566], [0.824, 4.602, 17.616], [2.315, 3.061, 17.677], [5.413, -0.01, 17.656], [0.759, 1.526, 19.32], [3.885, 4.649, 19.311], [2.311, -0.035, 19.519], [5.384, 3.046, 19.52], [0.758, 4.606, 19.671], [3.861, 1.498, 19.657]]}, "structure_relaxed_in_r2scan": {"lattice_angstrom": [[6.157, 0.0, 0.0], [0.0, 6.157, 0.0], [-2.479, 0.143, 36.138]], "species": ["N", "N", "Mo", "Mo", "Mo", "Mo", "Mo", "Mo", "Mo", "N", "N", "Mo", "N", "Si", "Si", "Si", "Si", "C", "C", "C", "C", "Si", "Si", "Si", "Si", "C", "C", "C", "C", "Si", "Si", "Si", "Si", "C", "C", "C", "C", "Si", "Si", "Si", "Si", "C", "C", "C", "C", "Si", "Si", "Si", "Si", "C", "C", "C", "C", "Si", "Si", "Si", "Si", "C", "C", "C", "C", "Si", "Si", "Si", "Si", "C", "C", "C", "C", "Si", "Si", "Si", "Si", "C", "C", "C", "C", "Si", "Si", "Si", "Si", "C", "C", "C", "C", "Si", "Si", "Si", "Si", "N", "N", "Mo", "Mo", "N", "Mo", "N", "Mo", "Mo", "Mo", "N", "Mo", "N", "Mo", "Mo", "Mo", "N", "N", "Mo", "Mo", "Mo", "Mo", "N", "N", "Mo", "Mo", "Mo", "Mo", "N", "N", "Mo", "Mo"], "cartesian_positions_angstrom": [[0.054, 4.714, -14.686], [3.142, 1.641, -14.683], [1.651, 6.223, -14.785], [4.622, 3.202, -14.583], [1.607, 3.184, -14.419], [4.653, 6.166, -14.398], [0.107, 1.561, -12.848], [3.0, 4.73, -12.622], [6.044, 4.53, -12.601], [1.594, 6.259, -12.743], [4.625, 3.092, -12.517], [3.168, 1.66, -12.559], [0.007, 1.479, -10.969], [1.566, 4.585, -10.41], [4.572, 4.663, -10.387], [1.613, 1.556, -10.332], [4.565, 1.512, -10.316], [1.579, 6.133, -9.286], [4.581, 3.1, -9.285], [1.556, 3.092, -9.254], [4.595, 6.144, -9.229], [0.013, 6.153, -8.194], [6.147, 3.087, -8.198], [3.076, 3.094, -8.159], [3.076, 6.134, -8.15], [0.001, 1.542, -7.104], [0.003, 4.618, -7.09], [3.075, 1.538, -7.081], [3.078, 4.613, -7.058], [1.534, 1.541, -5.996], [4.621, 1.538, -5.999], [4.622, 4.617, -5.988], [1.536, 4.615, -5.986], [1.537, 0.001, -4.901], [1.537, 3.075, -4.898], [4.62, 0.001, -4.901], [4.621, 3.076, -4.901], [3.079, 3.079, -3.81], [3.079, 0.0, -3.81], [6.157, 3.079, -3.81], [6.157, 0.0, -3.81], [3.079, 4.618, -2.721], [3.079, 1.539, -2.721], [6.157, 4.618, -2.721], [6.157, 1.539, -2.721], [4.618, 1.539, -1.633], [4.618, 4.618, -1.633], [1.539, 1.539, -1.633], [1.539, 4.618, -1.633], [4.618, 3.079, -0.544], [4.618, 0.0, -0.544], [1.539, 3.079, -0.544], [1.539, 0.0, -0.544], [0.0, 0.0, 0.544], [0.0, 3.079, 0.544], [3.079, 0.0, 0.544], [3.079, 3.079, 0.544], [0.0, 1.539, 1.633], [0.0, 4.618, 1.633], [3.079, 1.539, 1.633], [3.079, 4.618, 1.633], [1.539, 4.618, 2.721], [1.539, 1.539, 2.721], [4.618, 4.618, 2.721], [4.618, 1.539, 2.721], [1.539, 0.0, 3.81], [1.539, 3.079, 3.81], [4.618, 0.0, 3.81], [4.618, 3.079, 3.81], [3.089, 3.075, 4.909], [3.091, -0.005, 4.906], [6.145, 3.074, 4.897], [6.146, -0.003, 4.893], [6.14, 1.533, 5.983], [6.138, 4.618, 5.982], [3.101, 4.617, 6.007], [3.098, 1.532, 6.006], [1.524, 4.62, 7.037], [1.522, 1.529, 7.041], [4.639, 1.534, 7.129], [4.639, 4.612, 7.134], [1.537, 3.078, 8.073], [1.494, 6.15, 8.11], [4.661, 3.068, 8.27], [4.622, -0.0, 8.263], [3.015, 3.073, 9.172], [2.983, 6.159, 9.197], [0.135, 3.06, 9.334], [0.052, -0.002, 9.375], [2.85, 4.592, 10.068], [2.816, 1.562, 10.084], [0.888, 1.554, 11.364], [0.765, 4.604, 11.401], [5.334, 3.031, 11.68], [3.875, 4.614, 11.844], [2.253, 0.006, 12.01], [3.734, 1.586, 11.986], [2.368, 3.026, 13.504], [5.377, 0.056, 13.483], [0.721, 1.62, 13.6], [5.304, 3.216, 13.738], [3.77, 4.705, 13.872], [2.263, 0.137, 13.982], [0.722, 4.749, 15.673], [3.773, 1.608, 15.503], [2.228, 3.214, 15.586], [5.302, 0.125, 15.638], [0.662, 1.762, 15.761], [3.695, 4.839, 15.897], [2.22, 0.222, 17.516], [5.285, 3.232, 17.561], [3.713, 1.807, 17.574], [0.651, 4.885, 17.72], [2.202, 3.324, 17.659], [5.342, 0.219, 17.739], [0.632, 1.712, 19.401], [3.792, 4.918, 19.381], [2.211, 0.219, 19.621], [5.279, 3.31, 19.63], [0.59, 4.872, 19.769], [3.782, 1.71, 19.696]]}}], "notes_on_the_results": {"notes": ["the search could add or remove atoms at the chemical potentials given, as if from a reservoir, and the interface energy includes what that gained; had the two crystals been their only source, with pure elements left over, the same cells would give 1.67 J/m², or less if those elements reacted in turn", "the learned potential has this contact's own cell up to 4% from r²SCAN's, so its choice of cells, and the strain energy that the interface energy rests on, are less sure"]}, "run_times": ["structure search with the learned potential PET-MAD (121 atoms): 432 s on 16 vCPUs (Intel Xeon).", "r²SCAN relaxation in our DFT code (121 atoms): 157 s on 16 vCPUs (AMD EPYC).", "r²SCAN single point in our DFT code (121 atoms): 162 s on 16 vCPUs (AMD EPYC)."]}